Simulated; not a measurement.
{"formula": "NaAcTe2", "space_group": "R-3m", "property": "spin–orbit splittings at the band edges", "method": {"name": "r²SCAN with spin–orbit coupling", "program": "dft", "known_error": "In our tests on 11 semiconductors with no atom heavier than tellurium, r²SCAN's split-off energies were typically 5% under the measured ones (in Carrier and Wei, arXiv:cond-mat/0403409), while its gaps are usually too narrow, and its spin splittings have had only one test against measurement (Sakano et al., arXiv:1205.3005)."}, "notes": ["The bands, and so the gap, were made self-consistent with spin–orbit coupling, with no atom moved.", "The crystal has an inversion, which with time reversal keeps every level twofold, so no band's spins are split.", "Coordinates of k are in the reciprocal axes of the conventional cell.", "The remaining notes are on the crystal's structure and ground state.", "The gap in r²SCAN+rVV10 is typically 20 to 30% too narrow, by our tests.", "With spin–orbit coupling a gap in r²SCAN+rVV10 is usually too narrow, so it needn't be nearer the real one than the gap without."], "structure": {"cell": {"a": 4.748, "c": 22.317}, "sites": [["Na", "3a", 0, 0, 0], ["Ac", "3b", 0, 0, 0.5], ["Te", "6c", 0, 0, 0.2511]], "relaxed_in": "r²SCAN+rVV10", "starting_structure": "a guess, made by putting other elements into a structure that a learned potential had relaxed, and scaling its cell"}, "values": {"r²SCAN_gap_without_the_coupling_eV": 1.98, "r²SCAN_gap_with_the_coupling_eV": 1.76, "valence_top_at": "Γ", "conduction_bottom_at": "zone-boundary point k = (0, 0.5, 1)", "valence_split_off_energy_eV": 0.88, "valence_spin_splitting_meV": 0, "valence_spin_splitting_coefficient_α_eV_Å": 0, "conduction_spin_splitting_meV": 0, "conduction_spin_splitting_coefficient_α_eV_Å": 0}, "ground_state": {"method": "r²SCAN+rVV10", "program": "dft", "energy_above_hull_meV_per_atom": 0, "magnetic_order": "none"}, "notes_on_the_results": {"notes": ["Without the coupling, the valence edge at Γ has three levels within 141 meV. With it, the second pair of levels there lies 84 meV lower than the first, and the third 927 meV lower. That fits one threefold level which the crystal field has split, with a split-off energy of 878 meV, though the levels' orbitals weren't examined.", "Without the coupling, the conduction edge isn't a threefold level that lies clear of the other bands, so it gets no split-off energy."]}, "run_times": {"this_property": ["r²SCAN single point, 2 runs (4 atoms): 3 s (64 k-points) and 6 s (256 k-points) on 4 vCPUs (Intel Xeon).", "r²SCAN single point with band energies, 5 runs (4 atoms, 64 k-points): from 3 s (bands at 10 k-points) to 5 s (bands at 48 k-points) on 4 vCPUs, summing to 19 s.", "r²SCAN+SOC single point with band energies (4 atoms, 64 k-points, with a search for the band edges over many further k-points): 21 s on 16 vCPUs (AMD EPYC).", "Together these used 7.5 vCPU-minutes."]}}